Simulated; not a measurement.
{"material": "TiAl on H-terminated diamond(110)", "family": "contacts to diamond", "design": {"semiconductor": "diamond", "face": "(110)", "contact": "TiAl", "termination": "H"}, "name": "TiAl on H-terminated diamond(110)", "semiconductor": "diamond", "semiconductor_face": "(110)", "contact": "TiAl", "contact_structure": "L1₀", "contact_space_group": "P4/mmm", "spin": "none, so any magnetic order is left out", "terminating_element": "H", "segregated_element": null, "method": "Periodic cells of alternating semiconductor and contact, each with two interfaces and its own orientation of the contact, which takes the strain. The learned potential PET-MAD chose each cell's endings and arrangement. Our DFT code then relaxed all but the semiconductor's middle in r²SCAN (PAW, 480 eV). A barrier joins r²SCAN's Fermi level to the bulk's HSE06 band edges through the electrostatic potential in that middle, with spin–orbit coupling in the valence edge. It and the interface energy are means of the cell's two interfaces. The interface energy is against the bulk semiconductor and the strained contact, whose strain energy is the learned potential's, at the chemical potentials given, which are in the middle of any range that is left free, and against the pure element for any added atoms. That with no reservoir has each cell at the potentials that favour it least, of those that the two crystals allow. A relaxation has settled once its forces are under 0.12 eV/Å and the next step promises under 0.03 eV, or once they are under 0.35 eV/Å and two steps have gained under 0.03 eV.", "check_against_measurements": {"summary": "This method failed its comparison with measurements on such contacts. Against published hole barriers of 38 contacts on bare or terminated diamond, it was 0.62 eV off (root mean square), and 0.31 eV too high on average. The difference between two contacts or terminations was 0.66 eV off, which ties with the 0.67 eV of predicting none. Compounds and interface energies are unchecked. That comparison came before terminated faces were made to keep their order, and a rerun of most of those cases was no better. The calculated gap is 5.30 eV, against a measured 5.47 (as quoted by Baumann and Nemanich, Journal of Applied Physics 83, 2072, 1998). So these values are this method's, and aren't known to be a real contact's.", "properties": {}}, "notes": ["every interface is clean and at 0 K; the search lets the outer 3 to 4 Å of each crystal mix, which for a reactive metal can take up most or all of the contact, as that may be only 11 Å thick", "the search is short and can miss the lowest arrangement, and the barriers have no image lowering or band bending", "the k-mesh is shifted to leave out the zone's centre, so states at a band's very edge aren't sampled; a negative barrier means that the Fermi level lies in the band, and its size is rough", "VASP supplied the band edges' small steps from the k-mesh to the true extrema, and the spin–orbit shift", "each face has one terminating atom for each of its outer atoms, and the search favoured arrangements that keep that layer on it under the contact"], "caution": "Some of these results are doubtful; see the notes after them.", "electron_barrier_eV": 4.89, "hole_barrier_eV": 0.41, "hse06_band_gap_eV": 5.3, "interface_energy_J_per_m2": 0.84, "interface_energy_with_no_reservoir_J_per_m2": 1.24, "values_are": "means over the cells", "cells_without_a_result": 0, "barrier_standard_error_eV": 0.1, "barrier_standard_error_is": "from the 0.14 eV by which such a contact's cells usually scatter", "chemical_potentials_against_the_elements_eV": {"C": 0.0, "Ti": -0.45, "Al": -0.45}, "cells": [{"contact_face": "(110)", "contact_strains_percent": [3.4, 1.1], "area_angstrom2": 35.9, "formula": "C112H16Al15Ti12", "electron_barrier_eV": 4.88, "hole_barrier_eV": 0.42, "interface_energy_J_per_m2": 0.69, "k_mesh": [6, 4, 1], "largest_force_eV_per_angstrom": 0.212, "relaxation_settled": true, "thickest_mixed_layer_angstrom": 0.0, "contact_atoms": 27, "contact_atoms_over_3.6_angstrom_from_the_semiconductors": 27, "structure_from_the_learned_potential": {"lattice_angstrom": [[5.035, 0.0, 0.0], [0.0, 7.121, 0.0], [-1.89, -1.187, 35.255]], "species": ["Al", "Al", "Al", "Ti", "Ti", "Ti", "Al", "Al", "Al", "H", "H", "H", "H", "H", "H", "H", "H", "C", "C", "C", "C", "C", "C", "C", "C", "C", "C", "C", "C", "C", "C", "C", "C", "C", "C", "C", "C", "C", "C", "C", "C", "C", "C", "C", "C", "C", "C", "C", "C", "C", "C", "C", "C", "C", "C", "C", "C", "C", "C", "C", "C", "C", "C", "C", "C", "C", "C", "C", "C", "C", "C", "C", "C", "C", "C", "C", "C", "C", "C", "C", "C", "C", "C", "C", "C", "C", "C", "C", "C", "C", "C", "C", "C", "C", "C", "C", "C", "C", "C", "C", "C", "C", "C", "C", "C", "C", "C", "C", "C", "C", "C", "C", "C", "C", "C", "C", "C", "C", "C", "C", "C", "C", "C", "C", "C", "C", "C", "C", "C", "H", "H", "H", "H", "H", "H", "H", "H", "Al", "Al", "Al", "Ti", "Ti", "Ti", "Al", "Al", "Al", "Ti", "Ti", "Ti", "Al", "Al", "Al", "Ti", "Ti", "Ti"], "cartesian_positions_angstrom": [[2.739, 2.776, -14.823], [1.062, 5.151, -14.823], [4.419, 0.403, -14.821], [0.218, 2.781, -13.373], [3.577, 5.158, -13.373], [1.898, 0.409, -13.366], [1.06, 5.152, -12.132], [2.736, 2.789, -12.132], [4.416, 0.41, -12.126], [1.256, 1.464, -9.075], [0.003, 6.54, -9.064], [3.786, 1.47, -9.058], [2.521, 6.547, -9.067], [1.267, 5.033, -9.059], [0.004, 2.988, -9.076], [3.779, 5.025, -9.07], [2.512, 2.977, -9.055], [1.258, 0.872, -8.156], [0.003, 0.016, -8.149], [3.782, 0.868, -8.147], [2.52, 0.02, -8.15], [0.003, 3.579, -8.157], [1.26, 4.432, -8.146], [3.778, 4.433, -8.153], [2.518, 3.581, -8.145], [1.259, 5.345, -6.919], [0.001, 6.231, -6.915], [2.522, 6.224, -6.924], [3.778, 1.783, -6.92], [1.263, 1.782, -6.926], [0.002, 2.668, -6.927], [3.782, 5.339, -6.921], [2.521, 2.667, -6.918], [1.261, 4.45, -5.662], [1.264, 0.892, -5.663], [0.002, 3.558, -5.667], [2.519, -0.006, -5.665], [0.002, 0.004, -5.658], [2.519, 3.559, -5.661], [3.775, 0.89, -5.662], [3.778, 4.449, -5.661], [2.518, 6.229, -4.404], [0.0, 2.672, -4.406], [1.259, 5.34, -4.405], [1.259, 1.781, -4.405], [2.52, 2.669, -4.405], [3.779, 5.341, -4.405], [5.037, 6.231, -4.405], [3.778, 1.78, -4.405], [0.0, 0.0, -3.147], [3.777, 4.451, -3.147], [0.0, 3.561, -3.147], [3.777, 0.89, -3.147], [2.518, 0.0, -3.147], [1.259, 4.451, -3.147], [2.518, 3.561, -3.147], [1.259, 0.89, -3.147], [1.259, 1.78, -1.888], [0.0, 6.231, -1.888], [1.259, 5.341, -1.888], [0.0, 2.67, -1.888], [3.777, 1.78, -1.888], [2.518, 6.231, -1.888], [3.777, 5.341, -1.888], [2.518, 2.67, -1.888], [2.518, 3.561, -0.629], [1.259, 0.89, -0.629], [2.518, 0.0, -0.629], [1.259, 4.451, -0.629], [0.0, 3.561, -0.629], [3.777, 0.89, -0.629], [0.0, 0.0, -0.629], [3.777, 4.451, -0.629], [3.777, 5.341, 0.629], [2.518, 2.67, 0.629], [3.777, 1.78, 0.629], [2.518, 6.231, 0.629], [1.259, 5.341, 0.629], [0.0, 2.67, 0.629], [1.259, 1.78, 0.629], [0.0, 6.231, 0.629], [0.0, 0.0, 1.888], [3.777, 4.451, 1.888], [0.0, 3.561, 1.888], [3.777, 0.89, 1.888], [2.518, 0.0, 1.888], [1.259, 4.451, 1.888], [2.518, 3.561, 1.888], [1.259, 0.89, 1.888], [1.259, 1.78, 3.147], [0.0, 6.231, 3.147], [1.259, 5.341, 3.147], [0.0, 2.67, 3.147], [3.777, 1.78, 3.147], [2.518, 6.231, 3.147], [3.777, 5.341, 3.147], [2.518, 2.67, 3.147], [2.521, 3.563, 4.404], [3.781, 0.89, 4.407], [5.038, -0.004, 4.408], [2.519, 0.002, 4.404], [1.258, 0.89, 4.405], [1.262, 4.451, 4.406], [5.038, 3.562, 4.404], [3.78, 4.452, 4.405], [2.521, 2.671, 5.66], [5.037, 6.23, 5.667], [2.521, 6.231, 5.66], [1.262, 5.342, 5.662], [3.78, 1.78, 5.664], [5.039, 2.672, 5.664], [1.262, 1.778, 5.665], [3.779, 5.339, 5.665], [1.265, 0.889, 6.926], [2.522, 3.564, 6.92], [5.042, 0.005, 6.923], [2.521, 0.002, 6.919], [1.263, 4.448, 6.918], [3.782, 4.447, 6.923], [0.005, 3.564, 6.923], [3.781, 0.885, 6.92], [2.52, 6.208, 8.144], [1.264, 1.801, 8.153], [3.782, 5.36, 8.151], [0.005, 6.215, 8.153], [1.261, 5.357, 8.151], [5.042, 2.653, 8.152], [2.525, 2.651, 8.148], [3.785, 1.798, 8.15], [2.52, 6.805, 9.059], [1.26, 1.198, 9.064], [3.783, 4.763, 9.065], [5.047, 3.25, 9.067], [1.259, 4.762, 9.067], [0.004, 6.812, 9.068], [2.524, 3.246, 9.064], [3.788, 1.2, 9.064], [0.859, 1.581, 12.138], [2.535, 6.33, 12.144], [4.214, 3.956, 12.142], [1.694, 3.957, 13.387], [0.015, 6.331, 13.388], [3.375, 1.584, 13.387], [0.856, 1.583, 14.835], [2.534, 6.331, 14.836], [4.212, 3.957, 14.836], [0.019, 6.33, 16.245], [1.697, 3.956, 16.245], [3.376, 1.583, 16.244], [4.212, 3.958, 17.633], [0.855, 1.585, 17.633], [2.534, 6.332, 17.634], [0.016, 6.333, 19.021], [1.695, 3.959, 19.02], [3.373, 1.585, 19.019]]}, "structure_relaxed_in_r2scan": {"lattice_angstrom": [[5.035, 0.0, 0.0], [0.0, 7.121, 0.0], [-1.881, -1.191, 35.057]], "species": ["Al", "Al", "Al", "Ti", "Ti", "Ti", "Al", "Al", "Al", "H", "H", "H", "H", "H", "H", "H", "H", "C", "C", "C", "C", "C", "C", "C", "C", "C", "C", "C", "C", "C", "C", "C", "C", "C", "C", "C", "C", "C", "C", "C", "C", "C", "C", "C", "C", "C", "C", "C", "C", "C", "C", "C", "C", "C", "C", "C", "C", "C", "C", "C", "C", "C", "C", "C", "C", "C", "C", "C", "C", "C", "C", "C", "C", "C", "C", "C", "C", "C", "C", "C", "C", "C", "C", "C", "C", "C", "C", "C", "C", "C", "C", "C", "C", "C", "C", "C", "C", "C", "C", "C", "C", "C", "C", "C", "C", "C", "C", "C", "C", "C", "C", "C", "C", "C", "C", "C", "C", "C", "C", "C", "C", "C", "C", "C", "C", "C", "C", "C", "C", "H", "H", "H", "H", "H", "H", "H", "H", "Al", "Al", "Al", "Ti", "Ti", "Ti", "Al", "Al", "Al", "Ti", "Ti", "Ti", "Al", "Al", "Al", "Ti", "Ti", "Ti"], "cartesian_positions_angstrom": [[2.739, 2.777, -14.755], [1.06, 5.15, -14.754], [4.418, 0.403, -14.756], [0.222, 2.774, -13.353], [3.581, 5.148, -13.353], [1.902, 0.4, -13.357], [1.063, 5.148, -12.087], [2.74, 2.774, -12.087], [4.419, 0.4, -12.088], [1.259, 1.464, -9.076], [-0.0, 6.547, -9.074], [3.778, 1.467, -9.075], [2.518, 6.551, -9.076], [1.261, 5.025, -9.072], [0.001, 2.984, -9.082], [3.778, 5.02, -9.074], [2.515, 2.982, -9.075], [1.259, 0.873, -8.159], [0.0, 0.019, -8.156], [3.777, 0.873, -8.158], [2.518, 0.02, -8.158], [0.0, 3.576, -8.164], [1.259, 4.429, -8.154], [3.777, 4.429, -8.155], [2.518, 3.577, -8.158], [1.258, 5.345, -6.927], [0.001, 6.232, -6.925], [2.518, 6.228, -6.927], [3.777, 1.783, -6.927], [1.26, 1.786, -6.929], [-0.001, 2.669, -6.929], [3.778, 5.347, -6.928], [2.52, 2.669, -6.925], [1.258, 4.452, -5.665], [1.26, 0.892, -5.668], [0.001, 3.559, -5.666], [2.518, -0.001, -5.665], [0.0, 0.002, -5.663], [2.518, 3.561, -5.663], [3.776, 0.892, -5.665], [3.778, 4.452, -5.668], [2.518, 6.23, -4.406], [0.001, 2.671, -4.406], [1.259, 5.341, -4.406], [1.259, 1.779, -4.407], [2.518, 2.67, -4.405], [3.777, 5.34, -4.407], [5.035, 6.232, -4.406], [3.777, 1.78, -4.406], [0.0, 0.0, -3.147], [3.777, 4.451, -3.147], [0.0, 3.561, -3.147], [3.777, 0.89, -3.147], [2.518, 0.0, -3.147], [1.259, 4.451, -3.147], [2.518, 3.561, -3.147], [1.259, 0.89, -3.147], [1.259, 1.78, -1.888], [0.0, 6.231, -1.888], [1.259, 5.341, -1.888], [0.0, 2.67, -1.888], [3.777, 1.78, -1.888], [2.518, 6.231, -1.888], [3.777, 5.341, -1.888], [2.518, 2.67, -1.888], [2.518, 3.561, -0.629], [1.259, 0.89, -0.629], [2.518, 0.0, -0.629], [1.259, 4.451, -0.629], [0.0, 3.561, -0.629], [3.777, 0.89, -0.629], [0.0, 0.0, -0.629], [3.777, 4.451, -0.629], [3.777, 5.341, 0.629], [2.518, 2.67, 0.629], [3.777, 1.78, 0.629], [2.518, 6.231, 0.629], [1.259, 5.341, 0.629], [0.0, 2.67, 0.629], [1.259, 1.78, 0.629], [0.0, 6.231, 0.629], [0.0, 0.0, 1.888], [3.777, 4.451, 1.888], [0.0, 3.561, 1.888], [3.777, 0.89, 1.888], [2.518, 0.0, 1.888], [1.259, 4.451, 1.888], [2.518, 3.561, 1.888], [1.259, 0.89, 1.888], [1.259, 1.78, 3.147], [0.0, 6.231, 3.147], [1.259, 5.341, 3.147], [0.0, 2.67, 3.147], [3.777, 1.78, 3.147], [2.518, 6.231, 3.147], [3.777, 5.341, 3.147], [2.518, 2.67, 3.147], [2.519, 3.561, 4.406], [3.777, 0.89, 4.407], [5.036, -0.001, 4.407], [2.518, 0.0, 4.406], [1.258, 0.89, 4.406], [1.259, 4.451, 4.406], [5.036, 3.559, 4.408], [3.778, 4.451, 4.407], [2.518, 2.672, 5.666], [5.036, 6.232, 5.667], [2.518, 6.233, 5.666], [1.26, 5.341, 5.665], [3.777, 1.78, 5.665], [5.037, 2.67, 5.667], [1.26, 1.779, 5.666], [3.776, 5.34, 5.666], [1.259, 0.887, 6.928], [2.518, 3.564, 6.927], [5.037, 0.004, 6.929], [2.519, 0.006, 6.927], [1.26, 4.448, 6.926], [3.777, 4.447, 6.927], [0.001, 3.564, 6.927], [3.779, 0.888, 6.927], [2.518, 6.212, 8.155], [1.261, 1.799, 8.158], [3.778, 5.361, 8.155], [0.002, 6.213, 8.159], [1.259, 5.358, 8.158], [5.036, 2.649, 8.154], [2.52, 2.651, 8.157], [3.777, 1.797, 8.16], [2.519, 6.809, 9.072], [1.259, 1.202, 9.074], [3.776, 4.766, 9.072], [5.038, 3.243, 9.071], [1.259, 4.766, 9.076], [0.001, 6.806, 9.077], [2.519, 3.243, 9.074], [3.778, 1.206, 9.078], [0.859, 1.586, 12.117], [2.535, 6.333, 12.117], [4.214, 3.96, 12.119], [1.696, 3.96, 13.386], [0.018, 6.334, 13.385], [3.376, 1.585, 13.385], [0.858, 1.586, 14.788], [2.535, 6.334, 14.788], [4.214, 3.96, 14.789], [0.017, 6.334, 16.189], [1.696, 3.96, 16.189], [3.375, 1.586, 16.189], [4.213, 3.961, 17.548], [0.856, 1.587, 17.547], [2.535, 6.335, 17.547], [0.017, 6.335, 18.905], [1.695, 3.961, 18.906], [3.374, 1.588, 18.906]]}}, {"contact_face": "(001)", "contact_strains_percent": [0.1, -5.6], "area_angstrom2": 44.8, "formula": "C140H20Al24Ti18", "electron_barrier_eV": 4.9, "hole_barrier_eV": 0.4, "interface_energy_J_per_m2": 0.99, "k_mesh": [4, 4, 1], "largest_force_eV_per_angstrom": 0.26, "relaxation_settled": true, "thickest_mixed_layer_angstrom": 0.0, "contact_atoms": 42, "contact_atoms_over_3.6_angstrom_from_the_semiconductors": 42, "structure_from_the_learned_potential": {"lattice_angstrom": [[-5.035, 3.561, 0.0], [-2.518, -7.121, 0.0], [2.325, 1.38, 37.251]], "species": ["Ti", "Ti", "Ti", "Ti", "Ti", "Ti", "Al", "Al", "Al", "Al", "Al", "Al", "H", "H", "H", "H", "H", "H", "H", "H", "H", "H", "C", "C", "C", "C", "C", "C", "C", "C", "C", "C", "C", "C", "C", "C", "C", "C", "C", "C", "C", "C", "C", "C", "C", "C", "C", "C", "C", "C", "C", "C", "C", "C", "C", "C", "C", "C", "C", "C", "C", "C", "C", "C", "C", "C", "C", "C", "C", "C", "C", "C", "C", "C", "C", "C", "C", "C", "C", "C", "C", "C", "C", "C", "C", "C", "C", "C", "C", "C", "C", "C", "C", "C", "C", "C", "C", "C", "C", "C", "C", "C", "C", "C", "C", "C", "C", "C", "C", "C", "C", "C", "C", "C", "C", "C", "C", "C", "C", "C", "C", "C", "C", "C", "C", "C", "C", "C", "C", "C", "C", "C", "C", "C", "C", "C", "C", "C", "C", "C", "C", "C", "C", "C", "C", "C", "C", "C", "C", "C", "C", "C", "C", "C", "C", "C", "C", "C", "C", "C", "C", "C", "H", "H", "H", "H", "H", "H", "H", "H", "H", "H", "Al", "Al", "Al", "Al", "Al", "Al", "Ti", "Ti", "Ti", "Ti", "Ti", "Ti", "Al", "Al", "Al", "Al", "Al", "Al", "Ti", "Ti", "Ti", "Ti", "Ti", "Ti", "Al", "Al", "Al", "Al", "Al", "Al"], "cartesian_positions_angstrom": [[-2.971, -4.966, -14.51], [-6.748, -3.78, -14.511], [-1.711, -1.405, -14.509], [-2.971, 0.968, -14.509], [-4.229, -2.59, -14.509], [-5.488, -0.218, -14.509], [-2.344, -3.184, -12.46], [-6.122, -1.999, -12.462], [-4.862, -4.369, -12.462], [-1.085, 0.377, -12.458], [-4.861, 1.564, -12.455], [-3.602, -0.809, -12.454], [-3.773, 1.46, -9.063], [-1.257, -2.099, -9.064], [-2.517, -0.582, -9.061], [-2.518, -4.14, -9.058], [-3.776, -2.089, -9.061], [-5.037, -0.574, -9.064], [-6.29, -2.101, -9.07], [-5.029, 2.978, -9.069], [-5.033, -4.135, -9.066], [-3.774, -5.659, -9.065], [-3.777, 0.868, -8.146], [-2.518, 0.015, -8.146], [-1.259, -2.69, -8.146], [-3.774, -2.688, -8.148], [-2.516, -3.542, -8.144], [-5.037, 0.017, -8.146], [-6.292, -2.688, -8.149], [-2.514, -7.108, -8.153], [-5.033, -3.542, -8.149], [-1.257, 0.868, -8.148], [-1.255, -1.779, -6.917], [-2.515, -0.895, -6.915], [-5.036, -4.453, -6.919], [-5.032, 2.667, -6.92], [-3.778, -5.34, -6.918], [-3.775, -1.779, -6.919], [-3.776, 1.78, -6.918], [-5.035, -0.896, -6.919], [-2.519, -4.454, -6.917], [-6.296, -1.778, -6.92], [-2.519, -7.124, -5.663], [-3.775, -2.67, -5.661], [-5.035, -3.56, -5.664], [-1.258, -2.668, -5.659], [-1.259, 0.89, -5.663], [-2.516, -0.002, -5.66], [-3.776, 0.889, -5.661], [-6.296, -2.669, -5.662], [-2.517, -3.561, -5.662], [-5.036, -0.004, -5.663], [-5.032, 2.67, -4.406], [-5.032, -4.448, -4.409], [-3.777, -1.78, -4.406], [-2.52, -4.449, -4.406], [-2.518, -0.89, -4.407], [-5.037, -0.89, -4.405], [-3.776, -5.342, -4.409], [-6.296, -1.78, -4.405], [-1.258, -1.779, -4.404], [-3.772, 1.78, -4.405], [-2.518, 0.0, -3.147], [-3.777, -2.67, -3.147], [-5.036, -3.561, -3.147], [-3.777, 0.89, -3.147], [0.0, 0.0, -3.147], [-1.259, -2.67, -3.147], [-2.518, -3.561, -3.147], [-1.259, 0.89, -3.147], [-5.036, 0.0, -3.147], [-6.294, -2.67, -3.147], [-3.777, -5.341, -1.888], [-2.518, -0.89, -1.888], [-3.777, -1.78, -1.888], [-5.036, -4.451, -1.888], [-6.294, -1.78, -1.888], [-5.036, 2.67, -1.888], [-1.259, -1.78, -1.888], [-2.518, -4.451, -1.888], [-3.777, 1.78, -1.888], [-5.036, -0.89, -1.888], [-2.518, -3.561, -0.629], [-1.259, 0.89, -0.629], [-2.518, 0.0, -0.629], [-3.777, -2.67, -0.629], [-5.036, 0.0, -0.629], [-6.294, -2.67, -0.629], [0.0, 0.0, -0.629], [-1.259, -2.67, -0.629], [-5.036, -3.561, -0.629], [-3.777, 0.89, -0.629], [-1.259, -1.78, 0.629], [-2.518, -4.451, 0.629], [-3.777, -5.341, 0.629], [-2.518, -0.89, 0.629], [-3.777, 1.78, 0.629], [-5.036, -0.89, 0.629], [-6.294, -1.78, 0.629], [-5.036, 2.67, 0.629], [-3.777, -1.78, 0.629], [-5.036, -4.451, 0.629], [0.0, 0.0, 1.888], [-1.259, -2.67, 1.888], [-2.518, -3.561, 1.888], [-1.259, 0.89, 1.888], [-5.036, -3.561, 1.888], [-3.777, 0.89, 1.888], [-5.036, 0.0, 1.888], [-6.294, -2.67, 1.888], [-2.518, 0.0, 1.888], [-3.777, -2.67, 1.888], [-6.294, -1.78, 3.147], [-5.036, 2.67, 3.147], [-1.259, -1.78, 3.147], [-2.518, -4.451, 3.147], [-3.777, -1.78, 3.147], [-5.036, -4.451, 3.147], [-3.777, 1.78, 3.147], [-5.036, -0.89, 3.147], [-3.777, -5.341, 3.147], [-2.518, -0.89, 3.147], [-2.521, -7.124, 4.406], [-1.261, -2.672, 4.41], [-2.524, -3.561, 4.41], [-1.259, 0.891, 4.407], [-5.037, -0.002, 4.405], [-3.782, -2.67, 4.404], [-5.039, -3.56, 4.406], [-3.777, 0.889, 4.408], [-2.517, 0.001, 4.409], [-6.299, -2.672, 4.406], [-3.784, -5.34, 5.662], [-3.781, -1.783, 5.662], [-1.261, -1.78, 5.667], [-2.523, -4.45, 5.667], [-5.041, -0.891, 5.662], [-5.038, 2.672, 5.663], [-3.776, 1.782, 5.661], [-2.522, -0.89, 5.664], [-5.039, -4.446, 5.662], [-6.301, -1.783, 5.665], [-5.041, 0.005, 6.916], [-2.526, 0.003, 6.92], [-3.784, -6.234, 6.916], [-5.042, -3.558, 6.92], [-3.784, -2.673, 6.92], [-1.266, -2.672, 6.921], [-3.782, 0.892, 6.918], [-2.524, -3.556, 6.92], [-7.558, -3.558, 6.919], [-6.299, -2.672, 6.922], [-5.041, -0.906, 8.147], [-2.525, -0.911, 8.147], [-5.043, -4.468, 8.149], [-3.784, -5.319, 8.145], [-2.528, -4.464, 8.15], [-3.784, -1.764, 8.147], [-6.303, -1.758, 8.149], [-3.784, 1.799, 8.151], [-5.043, 2.657, 8.151], [-1.263, -1.76, 8.149], [-5.042, -0.313, 9.064], [-3.786, -5.908, 9.066], [-5.036, -3.874, 9.066], [-1.263, -2.355, 9.066], [-6.301, -2.347, 9.069], [-5.046, 3.249, 9.07], [-2.53, -3.872, 9.068], [-2.52, -0.313, 9.061], [-3.782, 1.207, 9.069], [-3.786, -2.359, 9.063], [-2.532, -2.99, 12.244], [-3.794, -0.618, 12.246], [-1.277, 0.569, 12.246], [-5.051, 1.758, 12.245], [-6.312, -1.805, 12.248], [-5.05, -4.179, 12.248], [-3.163, -4.771, 14.302], [-1.904, -1.211, 14.302], [-5.68, -0.024, 14.301], [-4.421, -2.397, 14.302], [-3.163, 1.164, 14.302], [-6.94, -3.585, 14.302], [-5.05, -4.177, 16.424], [-1.274, 0.571, 16.424], [-5.051, 1.757, 16.424], [-3.792, -0.616, 16.424], [-2.533, -2.99, 16.424], [-6.309, -1.803, 16.424], [-3.162, 1.163, 18.521], [-1.904, -1.21, 18.521], [-5.68, -0.024, 18.522], [-4.421, -2.397, 18.522], [-3.162, -4.771, 18.521], [-6.939, -3.584, 18.521], [-5.051, -4.177, 20.62], [-1.274, 0.57, 20.62], [-5.051, 1.758, 20.62], [-3.792, -0.616, 20.621], [-2.533, -2.99, 20.621], [-6.31, -1.803, 20.62]]}, "structure_relaxed_in_r2scan": {"lattice_angstrom": [[-5.035, 3.561, 0.0], [-2.518, -7.121, 0.0], [2.326, 1.383, 37.094]], "species": ["Ti", "Ti", "Ti", "Ti", "Ti", "Ti", "Al", "Al", "Al", "Al", "Al", "Al", "H", "H", "H", "H", "H", "H", "H", "H", "H", "H", "C", "C", "C", "C", "C", "C", "C", "C", "C", "C", "C", "C", "C", "C", "C", "C", "C", "C", "C", "C", "C", "C", "C", "C", "C", "C", "C", "C", "C", "C", "C", "C", "C", "C", "C", "C", "C", "C", "C", "C", "C", "C", "C", "C", "C", "C", "C", "C", "C", "C", "C", "C", "C", "C", "C", "C", "C", "C", "C", "C", "C", "C", "C", "C", "C", "C", "C", "C", "C", "C", "C", "C", "C", "C", "C", "C", "C", "C", "C", "C", "C", "C", "C", "C", "C", "C", "C", "C", "C", "C", "C", "C", "C", "C", "C", "C", "C", "C", "C", "C", "C", "C", "C", "C", "C", "C", "C", "C", "C", "C", "C", "C", "C", "C", "C", "C", "C", "C", "C", "C", "C", "C", "C", "C", "C", "C", "C", "C", "C", "C", "C", "C", "C", "C", "C", "C", "C", "C", "C", "C", "H", "H", "H", "H", "H", "H", "H", "H", "H", "H", "Al", "Al", "Al", "Al", "Al", "Al", "Ti", "Ti", "Ti", "Ti", "Ti", "Ti", "Al", "Al", "Al", "Al", "Al", "Al", "Ti", "Ti", "Ti", "Ti", "Ti", "Ti", "Al", "Al", "Al", "Al", "Al", "Al"], "cartesian_positions_angstrom": [[-2.971, -4.967, -14.369], [-6.747, -3.78, -14.369], [-1.712, -1.406, -14.368], [-2.971, 0.967, -14.369], [-4.23, -2.593, -14.369], [-5.489, -0.219, -14.368], [-2.342, -3.187, -12.387], [-6.118, -2.0, -12.387], [-4.859, -4.374, -12.387], [-1.082, 0.374, -12.388], [-4.859, 1.561, -12.388], [-3.6, -0.813, -12.388], [-3.78, 1.46, -9.076], [-1.259, -2.094, -9.079], [-2.52, -0.576, -9.076], [-2.52, -4.13, -9.076], [-3.777, -2.092, -9.079], [-5.04, -0.576, -9.077], [-6.293, -2.099, -9.078], [-5.036, 2.986, -9.078], [-5.034, -4.133, -9.078], [-3.779, -5.658, -9.077], [-3.781, 0.869, -8.157], [-2.521, 0.018, -8.159], [-1.26, -2.686, -8.161], [-3.776, -2.685, -8.161], [-2.518, -3.539, -8.157], [-5.041, 0.017, -8.159], [-6.294, -2.691, -8.159], [-2.519, -7.104, -8.159], [-5.034, -3.541, -8.159], [-1.261, 0.871, -8.159], [-1.258, -1.779, -6.927], [-2.516, -0.895, -6.93], [-5.037, -4.454, -6.929], [-5.035, 2.668, -6.928], [-3.778, -5.338, -6.928], [-3.777, -1.777, -6.928], [-3.778, 1.781, -6.926], [-5.037, -0.895, -6.929], [-2.52, -4.453, -6.929], [-6.298, -1.778, -6.929], [-2.52, -7.122, -5.667], [-3.778, -2.668, -5.666], [-5.036, -3.562, -5.668], [-1.259, -2.669, -5.664], [-1.261, 0.891, -5.666], [-2.519, -0.004, -5.667], [-3.778, 0.888, -5.665], [-6.294, -2.67, -5.667], [-2.52, -3.56, -5.667], [-5.038, -0.004, -5.667], [-5.034, 2.672, -4.408], [-5.035, -4.449, -4.408], [-3.778, -1.78, -4.407], [-2.518, -4.448, -4.408], [-2.518, -0.89, -4.406], [-5.037, -0.89, -4.406], [-3.777, -5.341, -4.408], [-6.297, -1.781, -4.408], [-1.259, -1.779, -4.406], [-3.776, 1.78, -4.407], [-2.518, 0.0, -3.147], [-3.777, -2.67, -3.147], [-5.036, -3.561, -3.147], [-3.777, 0.89, -3.147], [0.0, 0.0, -3.147], [-1.259, -2.67, -3.147], [-2.518, -3.561, -3.147], [-1.259, 0.89, -3.147], [-5.036, 0.0, -3.147], [-6.294, -2.67, -3.147], [-3.777, -5.341, -1.888], [-2.518, -0.89, -1.888], [-3.777, -1.78, -1.888], [-5.036, -4.451, -1.888], [-6.294, -1.78, -1.888], [-5.036, 2.67, -1.888], [-1.259, -1.78, -1.888], [-2.518, -4.451, -1.888], [-3.777, 1.78, -1.888], [-5.036, -0.89, -1.888], [-2.518, -3.561, -0.629], [-1.259, 0.89, -0.629], [-2.518, 0.0, -0.629], [-3.777, -2.67, -0.629], [-5.036, 0.0, -0.629], [-6.294, -2.67, -0.629], [0.0, 0.0, -0.629], [-1.259, -2.67, -0.629], [-5.036, -3.561, -0.629], [-3.777, 0.89, -0.629], [-1.259, -1.78, 0.629], [-2.518, -4.451, 0.629], [-3.777, -5.341, 0.629], [-2.518, -0.89, 0.629], [-3.777, 1.78, 0.629], [-5.036, -0.89, 0.629], [-6.294, -1.78, 0.629], [-5.036, 2.67, 0.629], [-3.777, -1.78, 0.629], [-5.036, -4.451, 0.629], [0.0, 0.0, 1.888], [-1.259, -2.67, 1.888], [-2.518, -3.561, 1.888], [-1.259, 0.89, 1.888], [-5.036, -3.561, 1.888], [-3.777, 0.89, 1.888], [-5.036, 0.0, 1.888], [-6.294, -2.67, 1.888], [-2.518, 0.0, 1.888], [-3.777, -2.67, 1.888], [-6.294, -1.78, 3.147], [-5.036, 2.67, 3.147], [-1.259, -1.78, 3.147], [-2.518, -4.451, 3.147], [-3.777, -1.78, 3.147], [-5.036, -4.451, 3.147], [-3.777, 1.78, 3.147], [-5.036, -0.89, 3.147], [-3.777, -5.341, 3.147], [-2.518, -0.89, 3.147], [-2.518, -7.123, 4.407], [-1.258, -2.67, 4.408], [-2.52, -3.559, 4.406], [-1.257, 0.891, 4.407], [-5.035, 0.0, 4.405], [-3.778, -2.667, 4.407], [-5.035, -3.56, 4.406], [-3.774, 0.889, 4.406], [-2.515, -0.002, 4.408], [-6.294, -2.67, 4.408], [-3.772, -5.343, 5.668], [-3.776, -1.779, 5.666], [-1.256, -1.781, 5.667], [-2.516, -4.447, 5.665], [-5.035, -0.887, 5.664], [-5.034, 2.673, 5.667], [-3.774, 1.781, 5.664], [-2.514, -0.89, 5.666], [-5.03, -4.451, 5.663], [-6.294, -1.779, 5.666], [-5.034, 0.003, 6.927], [-2.52, 0.0, 6.927], [-3.779, -6.236, 6.929], [-5.036, -3.559, 6.924], [-3.775, -2.676, 6.925], [-1.258, -2.673, 6.928], [-3.775, 0.889, 6.928], [-2.516, -3.559, 6.93], [-7.553, -3.556, 6.929], [-6.293, -2.674, 6.926], [-5.036, -0.911, 8.157], [-2.516, -0.916, 8.154], [-5.031, -4.467, 8.159], [-3.771, -5.317, 8.155], [-2.513, -4.466, 8.164], [-3.778, -1.765, 8.157], [-6.295, -1.765, 8.158], [-3.772, 1.8, 8.158], [-5.03, 2.654, 8.159], [-1.252, -1.761, 8.157], [-5.034, -0.319, 9.076], [-3.77, -5.907, 9.075], [-5.029, -3.874, 9.078], [-1.252, -2.352, 9.076], [-6.296, -2.355, 9.078], [-5.028, 3.247, 9.076], [-2.516, -3.874, 9.083], [-2.516, -0.324, 9.073], [-3.769, 1.205, 9.075], [-3.78, -2.357, 9.075], [-2.534, -2.991, 12.342], [-3.792, -0.616, 12.342], [-1.274, 0.57, 12.342], [-5.051, 1.757, 12.342], [-6.31, -1.804, 12.341], [-5.051, -4.177, 12.341], [-3.162, -4.771, 14.321], [-1.904, -1.21, 14.32], [-5.68, -0.023, 14.32], [-4.421, -2.397, 14.32], [-3.162, 1.163, 14.32], [-6.939, -3.584, 14.32], [-5.051, -4.177, 16.436], [-1.274, 0.57, 16.436], [-5.051, 1.757, 16.436], [-3.792, -0.617, 16.436], [-2.533, -2.99, 16.436], [-6.31, -1.804, 16.436], [-3.162, 1.164, 18.523], [-1.904, -1.21, 18.523], [-5.68, -0.023, 18.523], [-4.421, -2.397, 18.523], [-3.162, -4.771, 18.523], [-6.939, -3.584, 18.523], [-5.051, -4.177, 20.61], [-1.274, 0.57, 20.61], [-5.051, 1.757, 20.61], [-3.792, -0.617, 20.61], [-2.533, -2.99, 20.61], [-6.31, -1.804, 20.61]]}}], "notes_on_the_results": {"notes": ["at hole barriers under 0.59 eV the Fermi level is inside r²SCAN's own valence band, whose holes may hold the barrier up", "the search could add or remove atoms at the chemical potentials given, as if from a reservoir, and the interface energy includes what that gained; had the two crystals been their only source, with pure elements left over, the same cells would give 1.24 J/m², or less if those elements reacted in turn"]}, "run_times": ["structure search with the learned potential PET-MAD, 3 runs (155 to 202 atoms): 833 to 977 s each on 16 vCPUs (AMD EPYC, Intel Xeon).", "r²SCAN relaxation in our DFT code, 2 runs (155 to 202 atoms): 143 to 201 s each on 16 vCPUs (AMD EPYC).", "r²SCAN single point in our DFT code, 2 runs (155 to 202 atoms): 241 to 363 s each on 16 vCPUs (AMD EPYC)."]}